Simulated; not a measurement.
{"formula": "SrRh2F11", "space_group": "I4/mcm", "property": "magnetocrystalline anisotropy and orbital moments", "method": {"name": "r²SCAN with spin–orbit coupling, in the projected form, by second variation, and then self-consistently, without the spins' canting", "program": "dft", "known_error": "Our tests hardly cover such a crystal, and so don't give its error. r²SCAN has no unique form for spins that can tilt. On 60 random magnets with small cells, in the DFT code but with older PAW data and coarser k-meshes, the spin–orbit part in its multicollinear form, which we trust less, differed from the projected form's by a median of 21%, and had the other sign for 6."}, "notes": ["These values belong to the calculated collinear order, which may well not be the real one, and another order would have others.", "With 4d and 5d ions we have set three insulators against measurements, whose sizes are uncertain by a factor of two or three. For SrRu₂O₆ and NaOsO₃ r²SCAN gave the measured easy axis, but a smaller size, by up to about five times, or fifteen with canting left out. For (NH₄)₂ReF₆, with rubidium standing in for its ammonium, it gave about twice the size that a powder's susceptibility suggests, and the other sign.", "The anisotropy is for 0 K, and includes the dipolar energy. We haven't tested the orbital moments against measurements.", "An element's sites are numbered as they come in the structure.", "The remaining notes are on the crystal's structure and ground state.", "r²SCAN can choose the wrong magnetic order, or give one to a crystal that really has none."], "caution": "The crystal's structure or ground state is in some doubt; see the notes after the results.", "values": {"anisotropy_constant_MJ_per_m3": 5.56, "anisotropy_energy_meV_per_magnetic_atom": 3.7, "easy_axis": "[110]", "hard_axis": "[1 −1 0]", "direction_is_clear_of_the_known_error": null, "spin_magnetisation_T": 0.16, "orbital_moments_μB": {"spins along [110]": {"Rh": 0.127, "F1": 0.027, "F2": 0.023, "F3": 0.011}, "spins along c": {"Rh": 0.128, "F1": 0.006, "F2": 0.005, "F3": 0.01}}}, "structure": {"cell": {"a": 8.948, "c": 10.621}, "sites": [["Sr", "4a", 0, 0, 0.25], ["Rh", "8h", 0.1573, 0.6573, 0], ["F", "4d", 0, 0.5, 0], ["F", "8h", 0.3017, 0.8017, 0], ["F", "32m", 0.0551, 0.2339, 0.3746]], "relaxed_in": "r²SCAN", "starting_structure": "a calculated one from the Alexandria database"}, "ground_state": {"method": "r²SCAN", "program": "dft", "energy_above_hull_meV_per_atom": 20, "magnetic_order": "ferromagnetic", "kind_of_order_is_decided_in_this_method": false}, "notes_on_the_results": {"notes": ["These values may be far off, even in sign, since it is an insulator whose Rh has 3 of one spin's d orbitals, and 1 of the other's, over 80% full. If its 4d or 5d ion has four d electrons, as its orbitals' occupations suggest, spin–orbit coupling may really cancel the moment.", "Spin–orbit coupling is added to the collinear state by second variation, and then self-consistently. In r²SCAN the spin moments within atomic spheres are Rh 0.78 and 0.75; F1 0.14 and 0.08; F2 0.16 and 0.05; F3 0.09 and 0.06 μB. Without spin–orbit coupling, and on a rough k-mesh, the gap is about 0.1 eV. With the coupling, the narrowest in the self-consistent runs is 0.08 eV.", "The easiest direction comes out as [110]. Spins along c cost 3.69 meV per magnetic atom more, and along [1 −1 0], the hardest, 4.96. The barrier between the first two is K = 5.56 MJ/m³, to within about 0.14 from the k-points and their smearing. The order has less symmetry than the crystal, and these directions are for one of its domains.", "In meV per magnetic atom, the energy along c less that along [110] is made of +3.33 from spin–orbit coupling in second variation, +0.35 from making it self-consistent and +0.00 from the dipolar fields between the atoms (without a sample's shape). Half the change in each element's spin–orbit energy is Sr +0.00, Rh +2.98, F +0.23. That splits what two elements cause together equally between them, and would add up to the first part if second order were exact.", "Orbital moments are means over a site's atoms, projected on orthogonalised (Löwdin) atomic orbitals, in second variation, and positive where parallel to the atom's spin.", "The anisotropy field 2|K|/M would be 84.9 T and the hardness 16.07, but no field, magnetic hardness or energy product is given as a value where μ₀M is under 0.2 T.", "The dipolar part is summed over the spin density of the run without spin–orbit coupling. It leaves out each atom's field on itself, taking an atom to be all the points that lie nearest to it.", "In its projected form, r²SCAN sees the spin density only along the direction that is being tested, so a tilt of the spins away from that direction has no exchange field. Symmetry lets the spins cant when they lie along some of these directions. The projected form leaves out the energy of that canting, which can exceed the whole anisotropy, and reverse its sign. Second variation in the multicollinear form, which includes canting but can also give an ion a false anisotropy, above all one of spin ½, would make the whole energy along c less that along [110] +4.08 meV per magnetic atom, in place of +3.69.", "The finest k-mesh has 360 points, with a smearing of 0.05 eV. The directions are compared by their free energies at that smearing. The PAW data and the cutoff, of 627 eV, are the defaults of the DFT code.", "The remaining notes are on the crystal's structure and ground state.", "The magnetic order is undecided, since no other order was obtained on this structure.", "A distortion to a lower symmetry shifts atoms by up to 0.06 Å, which is averaged out in the structure that is given.", "Without a U, the gap in r²SCAN of a compound with moments on an open d shell can be several times too narrow.", "The ground state leaves out spin–orbit coupling, which is strong on Rh, and can change or remove the moments, and with them the order and any gap."]}, "run_times": {"this_property": ["r²SCAN single point (28 atoms, 45 k-points, spin-polarised): 68 s on 16 vCPUs (Intel Xeon).", "NumPy and SciPy, dipolar sum over the spin density: 29 s on 16 vCPUs (Intel Xeon).", "r²SCAN single point with force-theorem magnetic anisotropy, continued from the converged state (28 atoms, 45 k-points, 360-point k-mesh for the non-self-consistent bands, spin-polarised): 5.9 min on 16 vCPUs (Intel Xeon).", "r²SCAN+SOC single point, 3 runs (28 atoms, 360 k-points, non-collinear): 12 to 17 min each on 16 vCPUs (Intel Xeon), summing to 45 min.", "r²SCAN single point with force-theorem magnetic anisotropy (28 atoms, 45 k-points, 360-point k-mesh for the non-self-consistent bands, spin-polarised): 6.5 min on 16 vCPUs (Intel Xeon).", "Together these used 16 vCPU-hours."]}}